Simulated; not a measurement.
{"formula": "KCdCoCl5", "space_group": "C2/c", "property": "band gap", "method": {"name": "HSE06, without phonons or spin–orbit coupling", "program": "dft", "known_error": "In our tests on 44 magnetic insulators of 3d metals, HSE06 missed the measured gap, mostly an edge of absorption, by 0.7 eV on average, and was usually too wide."}, "notes": ["Whether the gap is direct is judged in the zone of the magnetic cell, which is twice as large as the crystal's primitive cell and folds its bands.", "Excitations within a partly filled d shell can absorb light far below this gap.", "The remaining notes are on the crystal's structure and ground state.", "r²SCAN+U+rVV10 can choose the wrong magnetic order, or give one to a crystal that really has none."], "structure": {"cell": {"a": 8.594, "b": 11.592, "c": 9.158, "beta": 112.08}, "sites": [["K", "4e", 0, 0.3516, 0.25], ["Cd", "4a", 0, 0, 0], ["Co", "4e", 0, 0.6844, 0.25], ["Cl", "4e", 0, 0.0873, 0.25], ["Cl", "8f", 0.1236, 0.2061, 0.6183], ["Cl", "8f", 0.1805, 0.4286, 0.9456]], "relaxed_in": "r²SCAN+U+rVV10 (U = 2.3 eV on Co)", "starting_structure": "a calculated one from the Alexandria database"}, "values": {"band_gap_eV": 4.54, "gap_type": "indirect", "least_direct_gap_eV": 4.59, "sizes_of_the_largest_moments_within_atomic_spheres_μB": {"Co": 2.6}}, "ground_state": {"method": "r²SCAN+U+rVV10", "program": "dft", "energy_above_hull_meV_per_atom": 41, "band_gap_eV": 3.58, "magnetic_order": "antiferromagnetic"}, "run_times": {"this_property": ["HSE06 single point with band energies (32 atoms, 8 k-points, bands at 5 k-points, spin-polarised): 2.3 min on 32 vCPUs (Intel Xeon)."]}}